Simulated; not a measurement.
{"formula": "NaLi3Ce2Se6", "space_group": "C2/m", "property": "spin–orbit splittings at the band edges", "method": {"name": "r²SCAN with spin–orbit coupling", "program": "dft", "known_error": "In our tests on 11 semiconductors with no atom heavier than tellurium, r²SCAN's split-off energies were typically 5% under the measured ones (in Carrier and Wei, arXiv:cond-mat/0403409), while its gaps are usually too narrow, and its spin splittings have had only one test against measurement (Sakano et al., arXiv:1205.3005)."}, "notes": ["The bands, and so the gap, were made self-consistent with spin–orbit coupling, with no atom moved.", "The crystal has an inversion, which with time reversal keeps every level twofold, so no band's spins are split.", "Coordinates of k are in the reciprocal axes of the conventional cell.", "The remaining notes are on the crystal's structure and ground state.", "r²SCAN leaves the 4f electron of trivalent Ce at the Fermi level, which can make an insulator a metal. A partly filled 4f shell has several states in r²SCAN, and a calculation can end in one that is up to 0.1 eV per atom above the lowest."], "caution": "The crystal's structure or ground state is in some doubt; see the notes after the results.", "structure": {"cell": {"a": 17.294, "b": 4.173, "c": 8.097, "beta": 101.69}, "sites": [["Na", "2a", 0, 0, 0], ["Li", "2c", 0, 0, 0.5], ["Li", "4i", 0.3392, 0, 0.1654], ["Ce", "4i", 0.3421, 0, 0.6792], ["Se", "4i", 0.1687, 0, 0.5757], ["Se", "4i", 0.1741, 0, 0.0902], ["Se", "4i", 0.4986, 0, 0.2641]], "relaxed_in": "r²SCAN", "starting_structure": "a calculated one from the Alexandria database"}, "values": {"r²SCAN_gap_without_the_coupling_eV": 0.71, "r²SCAN_gap_with_the_coupling_eV": 0.58, "valence_top_at": "near k = (0.17, 0.5, 0)", "conduction_bottom_at": "near k = (0.17, 0.5, 0)", "valence_spin_splitting_meV": 0, "valence_spin_splitting_coefficient_α_eV_Å": 0, "conduction_spin_splitting_meV": 0, "conduction_spin_splitting_coefficient_α_eV_Å": 0}, "ground_state": {"method": "r²SCAN", "program": "dft", "energy_above_hull_meV_per_atom": 60, "magnetic_order": "none"}, "notes_on_the_results": {"notes": ["Without the coupling, neither edge is a threefold level that lies clear of the other bands, so no split-off energy is given.", "The remaining notes are on the crystal's structure and ground state.", "At its size, the gap in r²SCAN is typically 20 to 40% too narrow, by our tests, and can be under half the real one.", "Its Ce comes out tetravalent, with no moment, which is doubtful in a compound without N, O, F or Cl: in our tests Ce was trivalent in all 30 such compounds that had a gap and a measured structure, though most of their formulas ask for that. So the real crystal, if it exists, may have moments on Ce, and then a narrower gap or none, whatever the method's usual error."]}, "run_times": {"this_property": ["r²SCAN+SOC single point with band energies (12 atoms, 60 k-points, with a search for the band edges over many further k-points): 23 s on 16 vCPUs (Intel Xeon)."]}}